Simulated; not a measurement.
{"formula": "RbSrVF6", "space_group": "Imma", "property": "refractive index and optical absorption", "method": {"name": "r²SCAN+U by independent particles, moved to HSE06's gap, without excitons, local fields, phonons or spin–orbit coupling", "program": "dft", "known_error": "We have no test on magnets, and in our tests on 54 other crystals with direct gaps over 1.2 eV, it missed the refractive index measured below the gap by 3% on average."}, "notes": ["In a magnet one shift for all transitions is crude, and those within an ion's own shell, which colour many such crystals, are missing.", "The onsets share the error of HSE06's gap. In our tests on 44 magnetic insulators of 3d metals, HSE06 missed the measured gap, mostly an edge of absorption, by 0.7 eV on average, and was usually too wide.", "Coordinates of k are in the reciprocal axes of the conventional cell.", "The remaining notes are on the crystal's structure and ground state.", "In our tests on five chlorides and bromides, the gap in r²SCAN with a U was up to 1.5 eV too narrow. We have tested no fluoride, whose gap may be several eV too narrow.", "r²SCAN+U can choose the wrong magnetic order, or give one to a crystal that really has none."], "caution": "Some of these results are doubtful; see the notes after them.", "structure": {"cell": {"a": 7.5, "b": 7.878, "c": 10.164}, "sites": [["Rb", "4e", 0, 0.25, 0.5948], ["Sr", "4a", 0, 0, 0], ["V", "4c", 0.25, 0.25, 0.25], ["F", "4e", 0, 0.25, 0.1783], ["F", "4e", 0, 0.25, 0.8727], ["F", "16j", 0.2123, 0.079, 0.3798]], "relaxed_in": "r²SCAN+U (U = 1 eV on V)", "starting_structure": "a calculated one from the Alexandria database"}, "values": {"refractive_index_at_long_wavelengths": 1.46, "electronic_permittivity": 2.12, "refractive_index_at_589_nm": 1.47, "refractive_index_at_589_nm_by_polarisation": {"along a": 1.44, "along b": 1.48, "along c": 1.48}, "birefringence_at_long_wavelengths": 0.044, "birefringence_at_589_nm": 0.047, "abbe_number": 80, "onset_of_direct_absorption_at_1_per_μm_eV": 6.3, "onset_above_band_gap_eV": 2.43, "onset_of_direct_absorption_at_10_per_μm_eV": 7.41, "direct_absorption_at_589_nm_per_μm": 0, "efficiency_of_an_ideal_solar_cell_0.5_μm_thick_by_direct_absorption_percent": 0.0}, "ground_state": {"method": "r²SCAN+U", "program": "dft", "energy_above_hull_meV_per_atom": 23, "magnetic_order": "antiferromagnetic", "kind_of_order_is_decided_in_this_method": false}, "notes_on_the_results": {"notes": ["Every transition is moved up by 1.75 eV, which makes the least direct gap 3.87 eV, as in HSE06. That is also its band gap.", "The transition across r²SCAN+U's least direct gap, at the zone-boundary point k = (0, 0, 1), is forbidden or nearly so: its Kane energy 2|p|²/m is under 0.01 eV. No transition at that point up to 3.0 eV higher has a mean Kane energy of 1 eV.", "Direct absorption that is under 1 per μm, but can still matter in a thick piece, begins at the least direct gap of 3.87 eV.", "Some polarisation reaches 1 per μm at 5.96 eV, but from 6.46 to 6.76 eV none does, and only at 6.88 eV do they all. By axis, it is first reached at 5.96 eV along a, 6.77 eV along b and 6.86 eV along c. In between, the strongest absorption falls back to 0.00 per μm, at 6.56 eV.", "Up to 11 eV, the mean ε₂, smoothed by 0.1 eV, has 5 peaks, of which the lowest in energy and the most prominent are 0.68 at 7.7 eV, 0.62 at 9.0 eV, 1.4 at 9.6 eV and 1.8 at 10.3 eV.", "A weaker band lies below the main absorption, and the onset at 1 per μm may be either's.", "The remaining notes are on the crystal's structure and ground state.", "The magnetic order is undecided, since the lowest states are too close to rank with confidence.", "The gap depends on the order: in r²SCAN+U and on the same k-points, another state, with a net moment of 2.0 μB per formula unit, has a gap that is 0.22 eV narrower."]}, "run_times": {"this_property": ["HSE06 single point with band energies (18 atoms, 3×3×3 k-mesh, bands at 6 k-points, spin-polarised): 40 s on 16 vCPUs (AMD EPYC).", "r²SCAN+U single point with independent-particle optics (18 atoms, 5×5×5 k-mesh, 155 bands, k·p interpolation between the k-points, spin-polarised): 78 s on 16 vCPUs (Intel Xeon).", "r²SCAN+U single point with independent-particle optics (18 atoms, 5×5×5 k-mesh, 1 k-point for the optics, 48 empty bands, spin-polarised): 29 s on 16 vCPUs (AMD EPYC).", "Together these used 39 vCPU-minutes."]}}